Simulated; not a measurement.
{"formula": "Ba2GeO4", "space_group": "P2_1/m", "property": "orbital make-up of the electronic states", "method": {"name": "r²SCAN, with Löwdin's projections of the states", "program": "our DFT code", "known_error": "In our tests on 61 crystals, our DFT code and VASP agreed within 0.05 eV on a centre and 1 point on a share nine times in ten, but another choice of orbitals often changes a share by 10 to 60% of itself, and typically moves a centre by 0.1 eV, or by 0.3 for an early metal's d and 0.7 for a metal's p."}, "notes": ["Our DFT code projects the states on free atoms' orbitals, made orthogonal by Löwdin's method, and our own script averages over energy, so counts and shares are approximate.", "A shell's centre is the mean energy of the middle 80% of its filled states, over all its element's atoms, and its marks are the means around their 10% and 90% points. Its count includes its share of the bonds, so a formally empty shell has one too.", "What a shell has below the lowest energy that is counted, as in the 2s bands of N, O and F, is left out, so its count can be short.", "Energies are from the valence-band top, and states are counted down to −12 eV, or −17 for Ba 5p and Ge 4s. A shell may have gaps between its marks, so its centre is a mean and needn't be a level. Weight in a distant band can pull a mark far out, and the centre too.", "The shares of the highest filled and the lowest empty state are means over any states that are degenerate with them. Those within 0.3 eV can differ, since a flatter band nearby can outweigh that state.", "The empty d shell of Ba is projected on for the shares, and not for the counts.", "The d shell of Ba is wide enough to take in part of the neighbours' states, so its weight in the filled states can be too high.", "These states are calculated without spin–orbit coupling, which would split Ba 5p.", "The remaining notes are on the crystal's structure and ground state.", "The gap in r²SCAN is typically 20 to 30% too narrow, by our tests."], "caution": "Some of these results are doubtful; see the notes after them.", "structure": {"cell": {"a": 5.906, "b": 6.03, "c": 7.546, "beta": 109.91}, "sites": [["Ba", "2e", 0.1846, 0.25, 0.0219], ["Ba", "2e", 0.3022, 0.25, 0.5712], ["Ge", "2e", 0.7638, 0.25, 0.211], ["O", "2e", 0.5596, 0.25, 0.3355], ["O", "2e", 0.6196, 0.25, 0.9628], ["O", "4f", 0.0413, 0.5193, 0.7292]], "relaxed_in": "r²SCAN", "starting_structure": "a calculated one from the Alexandria database"}, "values": {"filled_shells": {"Ba 5p": {"electrons_per_atom": 5.9, "centre_eV": -10.4, "lower_mark_eV": -10.8, "upper_mark_eV": -9.6}, "Ge 4s": {"electrons_per_atom": 0.5, "centre_eV": -5.71, "lower_mark_eV": -6.1, "upper_mark_eV": -5.6}, "Ge 4p": {"electrons_per_atom": 1.0, "centre_eV": -2.89, "lower_mark_eV": -4.7, "upper_mark_eV": -2.5}, "O 2p": {"electrons_per_atom": 5.2, "centre_eV": -1.3, "lower_mark_eV": -3.9, "upper_mark_eV": -0.3}}, "shares_within_0.3_eV_of_the_valence_band_top_percent": {"O 2p": 94, "Ba 5d": 3, "the rest": 4}, "shares_within_0.3_eV_of_the_conduction_band_bottom_percent": {"O 2p": 10, "Ba 5d": 6, "Ge 4s": 6, "Ge 4p": 1, "the rest": 77}, "shares_of_the_highest_filled_state_percent": {"O 2p": 98, "Ba 5d": 1, "the rest": 2}, "shares_of_the_lowest_empty_state_percent": {"O 2p": 7, "Ge 4s": 5, "Ba 5d": 3, "Ge 4p": 1, "the rest": 83}}, "ground_state": {"method": "r²SCAN", "program": "our DFT code", "energy_above_hull_meV_per_atom": 72, "magnetic_order": "none"}, "notes_on_the_results": {"notes": ["The highest energy at which Ba 5p holds most of the states is −9.96 eV, and the next band begins 4.10 eV above that.", "The rest of the states lies in shells that aren't named, such as most elements' outer s, or in no orbital, as between the atoms. At the conduction-band bottom it is so large that the named shells are a poor description. Most metals' empty p shells aren't projected on, so their neighbours' counts and shares take in part of that weight.", "The remaining notes are on the crystal's structure and ground state.", "The crystal lies 72 meV per atom above another structure of this formula, one from the Materials Project in space group P2_1/c."]}, "run_times": {"this_property": ["Our DFT code, r²SCAN single point with density of states, 2 runs (14 atoms, 80 k-points, 720-point k-mesh for the density of states): 30 to 36 s each on 16 vCPUs (AMD EPYC).", "Of these, the runs added for the analysis of the shells (methods run: r²SCAN) used 9.6 vCPU-minutes.", "Of these, the runs added for the analysis of the band edges (methods run: r²SCAN) used 8.0 vCPU-minutes.", "A calculation may also rest on runs that weren't added for it."]}}